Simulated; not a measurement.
{"formula": "CuIn0.375B0.625Se2", "space_group": "I-42d", "property": "random alloy", "of": {"alloy": "CuIn1-xBxSe2", "x": 0.625}, "method": {"name": "r²SCAN on a special quasirandom cell of 96 atoms, at 0 K and without the entropy of mixing; the gap is HSE06's without spin–orbit coupling, self-consistent on one k-point, plus what a dense mesh adds in the end members, and with degenerate band edges averaged", "program": "The DFT code, and icet 4.0 for the arrangement", "known_error": "In our tests on 14 alloys of tetrahedral semiconductors, the gap (with spin–orbit coupling, where that was calculated) was on average 0.2 eV narrower than the measured one (mostly at low temperature); and outside the nitrides the bowing was on average 0.1 eV off, and usually too small."}, "notes": ["The gap with spin–orbit coupling is HSE06's, less the 0.03 eV that the coupling takes from the end members' gaps in r²SCAN, in proportion.", "The distances are means over each shared site's 4 nearest atoms."], "structure": {"cell": {"a": 5.465, "c": 10.483}, "sites": [["Cu", "4a", 0, 0, 0], [{"In": 0.375, "B": 0.625}, "4b", 0, 0, 0.5], ["Se", "8d", 0.267, 0.25, 0.125]], "relaxed_in": "r²SCAN", "starting_structure": "one between the relaxed CuInSe2 and CuBSe2, both begun in the structure of CuInSe2, which is a measured one from the Crystallography Open Database"}, "values": {"band_gap_eV": 1.79, "band_gap_with_spin_orbit_eV": 1.76, "gap_type": "direct", "valence_top_at": "Γ", "conduction_bottom_at": "Γ", "bowing_at_this_x_eV": 2.02, "end_members_gaps_in_this_structure_eV": {"CuInSe2": 0.76, "CuBSe2": 2.39}, "mixing_energy_meV_per_atom": 54.0, "interaction_parameter_eV_per_shared_site": 0.922, "formation_energy_eV_per_atom": -0.272, "density_g_per_cm3": 5.76, "volume_Å3_per_atom": 19.57, "volume_above_vegards_law_percent": 0.0, "mean_nearest_neighbour_distances_Å": {"In–Se": 2.57, "B–Se": 2.12}}, "ground_state": {"method": "r²SCAN", "program": "dft", "energy_above_hull_meV_per_atom": 82}, "notes_on_the_results": {"notes": ["Two conduction states at Γ cross in this series. One is zinc blende's s-like state, which is the lower of the two in CuInSe2. The cations' order folds the other to Γ from zinc blende's zone boundary, and it's the lower in CuBSe2, whose least gap needn't be at Γ. This cell's edge is the s-like one, by an unfolding of its semilocal levels onto zinc blende, with the shift that HSE06 gives them in the end members. The bowing is taken between the end members' HSE06 gaps to that same state, which are 0.76 eV in CuInSe2 and 3.17 in CuBSe2.", "Among measured and predicted phases the hull is of Cu2InSe3 (Cc), BSe (C2/m) and Cu3BSe4 (I-42m), and lies 28 meV per atom below the end members in this structure, from which the mixing energy is taken.", "The structure is the supercell's average, in CuInSe2's symmetry, and the atoms lie up to 0.52 Å from its sites. A learned potential took the relaxation's first steps, and DFT finished it.", "The formation energy is relative to fcc Cu, α-rhombohedral B, tetragonal In and trigonal Se."]}, "run_times": {"this_property": ["r²SCAN single point, 3 runs (8 atoms): from 9 s (200 k-points, light settings) to 31 s (75 k-points, spin-polarised) on 4 vCPUs, summing to 60 s.", "r²SCAN single point (8 atoms, 200 k-points, spin-polarised, light settings): 14 s on 16 vCPUs (Intel Xeon).", "r²SCAN single point (8 atoms, 432 k-points): 3 s on one H100 GPU.", "r²SCAN relaxation (8 atoms, 200 k-points, 4 steps): 15 s on 16 vCPUs (Intel Xeon).", "r²SCAN single point with band energies, 2 runs (8 atoms, 245 k-points): 20 s (bands at 105 k-points) and 96 s (bands at 336 k-points) on 16 vCPUs (Intel Xeon).", "r²SCAN single point with band energies (8 atoms, 245 k-points, bands at 3 k-points): 26 s on 4 vCPUs (AMD EPYC 7R43).", "The learned potential PET-MAD, first guess at the structure, which DFT may not use (8 atoms): 18 s on 4 vCPUs (AMD EPYC).", "r²SCAN single point, 5 runs (8 atoms): from 9 s (75 k-points, spin-polarised) to 14 s (96 k-points) on 4 vCPUs (AMD EPYC), summing to 56 s.", "r²SCAN relaxation, 3 runs (8 atoms, 75 k-points): from 6 s (2 steps) to 11 s (6 steps) on 4 vCPUs (AMD EPYC), summing to 27 s.", "r²SCAN relaxation (96 atoms, 2×2×2 k-mesh, 4 steps): 85 s on 16 vCPUs (AMD EPYC).", "r²SCAN single point with band energies, 4 runs (8 atoms): from 6 s (12 k-points, bands at 3 k-points) to 12 s (75 k-points, bands at 61 k-points) on 4 vCPUs (AMD EPYC), summing to 33 s.", "r²SCAN single point with band energies (96 atoms, 1 k-point, bands at 1 k-point): 27 s on 16 vCPUs (AMD EPYC).", "The learned potential PET-MAD, relaxations of the shaken end members, with the choice of their supercell (96 atoms): 34 s on 4 vCPUs (AMD EPYC).", "HSE06 single point with band energies, 4 runs (8 atoms, bands at 3 k-points): from 13 s (12 k-points) to 23 s (75 k-points) on 16 vCPUs, summing to 77 s.", "icet and the learned potential PET-MAD, search for a special quasirandom structure, and its relaxation to start DFT from (96 atoms): 3.4 min on 4 vCPUs (AMD EPYC).", "r²SCAN+SOC single point with band energies, 2 runs (8 atoms, 12 k-points, bands at 3 k-points): 16 to 22 s each on 4 vCPUs (AMD EPYC).", "HSE06 single point with unfolded bands (96 atoms, 1 k-point, bands at 1 k-point): 18 min on 32 vCPUs (AMD EPYC).", "HSE06 single point with unfolded bands, 2 runs (8 atoms, 12 k-points, bands at 2 k-points): 54 s to 1.8 min each on 16 vCPUs (Intel Xeon).", "r²SCAN single point with unfolded bands, 3 runs (bands at 2 k-points): from 6 s (8 atoms, 12 k-points) to 4.3 min (96 atoms, 1 k-point) on 16 vCPUs (Intel Xeon), summing to 4.8 min.", "Together these used 14 vCPU-hours and 3 s of an H100.", "Its runs, timed or not, include those on its pure end members."]}}